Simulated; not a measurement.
{"formula": "AgAuGa2O4", "space_group": "P-6m2", "property": "lattice thermal conductivity", "of": {"temperature_K": 600}, "method": {"name": "the phonons' Boltzmann equation with three-phonon, four-phonon and isotope scattering but none by electrons, and wave-like tunnelling between branches, on forces from r²SCAN", "program": "The DFT code, phono3py 4.13 and FourPhonon 1.3, with our own scripts for the force constants", "known_error": "In our test of r²SCAN near 300 K on 44 crystals that are bonded in three dimensions, it lay typically 13% above single crystals' measured values and 50% above polycrystals', and one in ten was off by a factor of 2. None of those was a metal or a magnet, or held hydrogen."}, "notes": ["Ag and Au are ordered here on sites with like surroundings, over which a real sample may mix them at random. The conductivity is the ordered model's. Scattering by disorder is left out, so the disordered alloy's may be several times lower, above all where it mixes unlike masses.", "The conductivity is a mean over directions, for the perfect lattice as it is at 0 K, whether or not that survives to this temperature.", "The force constants were fitted to the forces in 108 randomly displaced supercells, without the long-range forces of Born charges, which need a gap.", "In r²SCAN the crystal has no gap, or one of under 0.1 eV. Heat that electrons carry, which is most of a good metal's, is left out, and so is their scattering of phonons. In our test, InAs, InSb and black phosphorus, whose calculated gaps are under 0.1 eV, came within 13% of their measured conductivities. Cu, TiC and θ-TaN came within 15% of the lattice's part in published calculations that have that scattering, but W was 4 times as high. Al was about 2 to 3.5 times as high as published even without it. TiN, HfN, TaC and NbC, which were checked for their high values, were 4 to 9 times as high as published lattice parts.", "The strongest bonds set the cubic forces' share, which says little of a loosely held atom.", "The carriers' medians are weighted by the heat that each mode carries, and that of the free path needn't be the product of the other two. These medians follow whichever modes still carry the heat, so more scattering can raise them.", "Branches are counted from the lowest at each wavevector.", "The phonons' mesh has 1,445 wavevectors, and a listed mode's share of the heat is that of all its equivalent wavevectors together. The modes nearest Γ also stand for the longer waves that the mesh misses, so their shares, and those of the lowest frequencies, depend on the mesh. The four-phonon rates are sampled at random, so the lifetime and share of a mode that is scattered mostly that way can be far off.", "Tunnelling between branches is in the conductivity, and is left out of the shares of the heat and of the medians.", "An element's sites are numbered in the order in which the structure lists them.", "The heat capacity and the diffusivity too are the vibrations' alone.", "The supercells' electrons are smeared by 0.2 eV, which weakens any anomaly that comes from the Fermi surface.", "Wavevectors q are in the reciprocal axes of the conventional cell.", "The values leave out spin–orbit coupling.", "The remaining notes are on the crystal's structure and ground state.", "r²SCAN puts Cu's and Ag's filled d levels too high, so such a compound's gap is typically 0.8 to 1.5 eV too narrow, and can close."], "caution": "Some of these results are doubtful; see the notes after them.", "values": {"conductivity_W_per_m_K": 8.4, "conductivity_by_axis_W_per_m_K": {"a": 8.7, "b": 8.7, "c": 7.8}, "isotopically_pure_conductivity_W_per_m_K": 8.4, "conductivity_in_100_nm_grains_W_per_m_K": 6.4, "conductivity_by_axis_within_one_100_nm_grain_W_per_m_K": {"a": 7.1, "b": 7.1, "c": 5.0}, "frequency_below_which_heat_is_carried_in_100_nm_grains_cm-1": {"50%": 105, "90%": 287}, "percent_of_heat_by_the_lowest_three_branches_in_100_nm_grains": 29, "lattice_thermal_diffusivity_mm2_per_s": 2.6, "isochoric_heat_capacity_MJ_per_m3_K": 3.24, "heat_carriers": {"median_free_path_nm": 18, "median_speed_km_per_s": 3.0, "median_lifetime_ps": 6.2, "percent_of_heat_capacity_that_carries_half_the_heat": 2.4}, "frequency_below_which_heat_is_carried_cm-1": {"50%": 84, "90%": 251}, "percent_of_heat_by_frequency_cm-1": {"0 to 50": 29, "50 to 100": 27, "100 to 150": 20, "150 to 200": 9, "200 to 250": 5, "250 to 300": 4, "300 to 350": 2, "over 350": 5}, "percent_of_heat_by_branch": {"1": 15, "2": 11, "3": 10, "4": 6, "5": 10, "6": 7, "7 to 24": 41}, "modes_that_carry_the_most_heat": [{"branch": 3, "at": "q = (1/17, 0, 1/5)", "equivalent_wavevectors": 12, "frequency_cm-1": 44, "speed_km_per_s": 4.6, "lifetime_ps": 24, "percent_of_heat": 3.6}, {"branch": 1, "at": "q = (1/17, 0, 0)", "equivalent_wavevectors": 6, "frequency_cm-1": 11, "speed_km_per_s": 1.8, "lifetime_ps": 250, "percent_of_heat": 3.4}, {"branch": 5, "at": "q = (0, 0, 1/5)", "equivalent_wavevectors": 2, "frequency_cm-1": 38, "speed_km_per_s": 7.0, "lifetime_ps": 58, "percent_of_heat": 2.9}, {"branch": 1, "at": "q = (2/17, 1/17, 1/5)", "equivalent_wavevectors": 24, "frequency_cm-1": 48, "speed_km_per_s": 3.7, "lifetime_ps": 14, "percent_of_heat": 1.9}, {"branch": 2, "at": "q = (1/17, 1/17, 1/5)", "equivalent_wavevectors": 12, "frequency_cm-1": 39, "speed_km_per_s": 4.5, "lifetime_ps": 16, "percent_of_heat": 1.8}, {"branch": 5, "at": "q = (1/17, 0, 2/5)", "equivalent_wavevectors": 12, "frequency_cm-1": 75, "speed_km_per_s": 4.8, "lifetime_ps": 14, "percent_of_heat": 1.7}, {"branch": 2, "at": "q = (2/17, 0, 1/5)", "equivalent_wavevectors": 12, "frequency_cm-1": 42, "speed_km_per_s": 4.5, "lifetime_ps": 16, "percent_of_heat": 1.7}, {"branch": 2, "at": "q = (1/17, 0, 1/5)", "equivalent_wavevectors": 12, "frequency_cm-1": 33, "speed_km_per_s": 3.4, "lifetime_ps": 18, "percent_of_heat": 1.5}], "heat_capacity_weighted_anharmonic_linewidth_percent_of_frequency": 3.5, "cubic_forces_at_classical_thermal_displacements_percent_of_harmonic": 23, "four_phonon_percent_of_heat_carrying_phonons_scattering": 17, "tunnelling_percent_of_conductivity": 4}, "structure": {"cell": {"a": 2.993, "c": 12.372}, "sites": [["Ag", "1a", 0, 0, 0], ["Au", "1d", "1/3", "2/3", 0.5], ["Ga", "2i", "2/3", "1/3", 0.2507], ["O", "2g", 0, 0, 0.1699], ["O", "2h", "1/3", "2/3", 0.3308]], "relaxed_in": "r²SCAN", "starting_structure": "a calculated one from the Open Quantum Materials Database"}, "ground_state": {"method": "r²SCAN", "program": "dft", "energy_above_hull_meV_per_atom": 4, "magnetic_order": "none"}, "notes_on_the_results": {"notes": ["The conductivity would be 36% higher without four-phonon scattering, and 1% lower in the relaxation-time approximation. The rise without four-phonon scattering is more than those collisions' share suggests, partly since it rests on modes with little other scattering, which are sampled coarsely.", "Our own correction for the longest sound waves, which phono3py's mesh samples poorly, gives 6% of the conductivity.", "The grains' walls are taken to scatter every phonon. The conductivity in grains includes 0.31 W/(m K) of tunnelling, which was calculated again with the walls' scattering added to the modes' widths. The values by axis within one grain include tunnelling.", "Tunnelling isn't calculated again for the mean values without four-phonon scattering and with one isotope of each element, but is held at 0.30 W/(m K).", "By the fitted force constants, the lowest optical mode at Γ is 43 cm⁻¹, moving the atoms mostly perpendicular to c, with 71% of its kinetic energy on Ga and 29% on O (15% on O1 and 14% on O2); and the lowest mode of the waves that double the cell, at A, is 12 cm⁻¹, moving the atoms mostly perpendicular to c, with 53% of its kinetic energy on Au, 32% on Ga and 15% on O. Under 40 cm⁻¹ the fit can be off by tens of cm⁻¹, and can hide a weak instability. A mode can be low because its atoms are heavy, so these shares needn't show which atom is held most loosely.", "In its harmonic spectrum, by frozen waves, a mode at Γ or on the zone's boundary is too soft, beside the calculation's noise, to be sure of its frequency or that it's real."]}, "run_times": {"this_property": ["Drawing of randomly displaced supercells: 1 s on 4 vCPUs (AMD EPYC).", "r²SCAN single point, 112 runs: from 8 s (24 atoms, 50 k-points) to 37 s (40 atoms, 105 k-points) on 16 vCPUs (AMD EPYC), summing to 29 min.", "phono3py and FourPhonon, phonon Boltzmann transport with three-phonon scattering and randomly sampled four-phonon processes, after a fit of force constants to given forces (8 atoms, 1,445 three-phonon q-points): 4.1 min on 16 vCPUs (AMD EPYC).", "Together these used 8.9 vCPU-hours."]}}